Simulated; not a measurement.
{"formula": "TaNbNiPd", "space_group": "P4mm", "property": "plasma frequency and Fermi velocity", "method": {"name": "r²SCAN", "program": "The DFT code and BoltzTraP2 26.3.1", "known_error": "In our tests on 28 metals, its plasma frequencies missed the measured ones by 13% in the median and were mostly too high, most of all in the magnets Fe and FeSn, at 1.7 and 2.6 times the measured."}, "notes": ["BoltzTraP2 interpolated the bands from 300 irreducible k-points. The sums over the Fermi surface are at 300 K, without spin–orbit coupling. The plasma frequency is Drude's, unscreened. All electrons are taken to have one mean free path λ, which isn't calculated. Correlations that make electrons heavier are left out."], "structure": {"cell": {"a": 3.209, "c": 5.989}, "sites": [["Ta", "1a", 0, 0, 0], ["Nb", "1b", 0.5, 0.5, 0.3014], ["Ni", "1b", 0.5, 0.5, 0.7986], ["Pd", "1a", 0, 0, 0.5482]], "relaxed_in": "r²SCAN", "starting_structure": "a calculated one from the Alexandria database"}, "values": {"plasma_frequency_eV": 4.45, "rms_fermi_velocity_1e5_m_per_s": 4.72, "resistivity_times_mean_free_path_1e-16_ohm_m2": 12.3, "lowest_plasma_frequency_eV": 3.77, "highest_plasma_frequency_eV": 4.76, "resistivity_times_mean_free_path_along_best_axis_1e-16_ohm_m2": 10.7, "resistivity_times_mean_free_path_along_worst_axis_1e-16_ohm_m2": 17.6}, "ground_state": {"method": "r²SCAN", "program": "dft", "energy_above_hull_meV_per_atom": 60, "magnetic_order": "none"}, "notes_on_the_results": {"notes": ["The plasma frequency is 4.76 eV in the ab plane and 3.77 along c, with a root mean square of 4.45. On their own k-mesh, these sums have 0.52 states per eV and atom at the Fermi level.", "The resistivity times λ is 10.7 × 10⁻¹⁶ Ω m² in the ab plane and 17.6 along c, with a harmonic mean of 12.3."]}, "run_times": {"this_property": ["r²SCAN single point with band energies, 3 runs (4 atoms, 720 k-points): from 18 s (bands at 126 k-points) to 23 s (bands at 320 k-points) on 4 vCPUs (Intel Xeon), summing to 61 s.", "BoltzTraP2, band interpolation and Boltzmann transport, 2 runs (4 atoms, 3 bands): 4 s (126 irreducible k-points) and 5 s (300 irreducible k-points) on 4 vCPUs (AMD EPYC).", "Together these used 4.7 vCPU-minutes."]}}